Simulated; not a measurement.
{"material": "amorphous Ge₂₅Te₃₈Se₃₇", "family": "selector and phase-change alloys", "design": {"base": "Te", "second": "Ge", "second_percent": 25, "third": "Se", "third_percent": 37, "fourth": null, "fourth_percent": 0}, "nominal_atomic_percent": {"Ge": 25.0, "Se": 37.0, "Te": 38.0}, "method": "One cell of this glass, which learned potentials quenched from the melt and DFT then relaxed. One cell's values scatter about the glass's. The melts were cooled under a load, which was chosen to bring six trial glasses near their measured densities. So fast a quench leaves more disorder than a real glass has, and the composition may really crystallise or unmix. VASP then calculated the cells in r²SCAN+rVV10 at one k-point, without spin. A cell counts as relaxed if no force is over 0.15 eV/Å. A learned potential proposes how the ions follow a strain or a field, and directions in which it slides are pinned. That can leave one cell's modulus a fifth too high. The moduli are Voigt's averages, an upper bound. Neighbours are counted within 0.4 Å of the sum of their covalent radii but not across four-membered rings, and their means are over the atoms. The mean bond length averages each kind of bond's median. The formation energy is from the elements' crystals and molecules, whose runs had their own cutoff and k-meshes, with no correction. The electrons' responses are plain r²SCAN's. The spectrum is of independent electrons on a finer mesh, with the empty bands raised by HSE06's shift. Tauc's line is fitted where α is 100,000 to 400,000 per cm. The index is at 1550 nm, from that spectrum alone. The index leaves out the defects' absorption, below the Tauc gap or under 0.25 eV in r²SCAN. A nearly gapless cell's index can be a fifth from the others'.", "check_against_measurements": {"summary": "Against measurements on chalcogenide films and glasses, this method's mean error, and its root-mean-square error in a change, were: density 3% low and 4% (32 cases, and 1 with no value); Young's modulus 14% low and 20% (32 cases); index 7% high and 11% (18 cases); dielectric constant κ 4% high and 24% (8 cases, and 2 with no value); Tauc gap 22% low and 29% (27 cases). Over amorphous materials of all sorts, they were 1% high and 2% for 50 bond lengths, and 1% high and 13% for 53 coordination numbers. Between like materials the Tauc gap did no better than predicting no change. There were too few cases to judge dielectric constant κ. No formation energy or thermal conductivity was compared.", "properties": {"density": {"bar": "met", "least_change_taken_as_resolved": "10%"}, "Young's modulus": {"bar": "missed, with an error in a change of 20%, against a bar of 13% and 44% for predicting no change", "least_change_taken_as_resolved": "22%"}, "refractive index": {"bar": "missed, with an error in a change of 11%, against a bar of 3.5% and 22% for predicting no change", "least_change_taken_as_resolved": "13%"}, "mean bond length": {"bar": "missed, with an error in a change of 2.7% among films, against a bar of 2% and 22% for predicting no change", "least_change_taken_as_resolved": "4%"}, "mean coordination number": {"bar": "missed, with an error in a change of 13% (15% among films), against a bar of 10% and 69% for predicting no change", "least_change_taken_as_resolved": "17%"}}, "failed": {"Tauc gap, between like materials": "an error in a change of 29%, against a bar of 9% and 24% for predicting no change"}}, "atoms_in_the_cell": {"Ge": 25, "Se": 37, "Te": 38}, "density_g_per_cm3": 4.74, "youngs_modulus_gpa": 15.964, "mean_coordination": 2.5, "mean_bond_length_angstrom": 2.513, "formation_energy_ev_per_atom": -0.072, "bulk_modulus_gpa": 12.307, "shear_modulus_gpa": 6.218, "failures": [], "structure_from_the_learned_potential": {"cubic_cell_side_angstrom": 14.937, "positions_angstrom": {"Ge": [[14.166, 10.06, 6.518], [5.819, 3.238, 10.214], [13.695, 12.12, 2.386], [5.455, 6.884, 4.251], [12.873, 3.658, 14.655], [11.154, 1.308, 3.13], [10.918, 8.459, 6.746], [2.041, 5.236, 4.369], [9.193, 10.494, 9.418], [12.814, 9.163, 0.554], [8.204, 3.41, 8.253], [1.932, 3.891, 10.499], [7.452, 3.907, 13.449], [0.379, 12.759, 4.203], [11.794, 4.952, 7.182], [0.007, 4.65, 7.448], [12.705, 0.134, 0.651], [5.967, 9.566, 1.965], [4.945, 11.723, 14.333], [14.771, 6.185, 1.48], [2.468, 14.573, 5.405], [0.737, 5.285, 13.007], [8.598, 13.144, 11.013], [13.379, 12.89, 8.867], [12.632, 14.388, 11.436]], "Se": [[7.145, 1.509, 9.256], [2.468, 13.454, 3.31], [9.129, 12.76, 8.694], [8.637, 10.834, 11.702], [10.031, 6.284, 6.354], [6.524, 9.928, 14.61], [0.742, 12.625, 9.717], [2.083, 5.659, 6.737], [2.749, 10.908, 14.815], [3.544, 13.339, 7.186], [12.677, 0.153, 8.961], [13.456, 0.765, 2.815], [1.606, 6.235, 10.967], [13.381, 6.145, 8.514], [7.652, 9.238, 8.095], [12.212, 12.004, 10.74], [7.101, 5.112, 9.577], [12.53, 6.976, 1.429], [14.5, 3.847, 1.453], [13.354, 1.515, 13.77], [13.866, 13.077, 0.214], [13.318, 5.066, 12.79], [0.632, 6.963, 3.571], [4.78, 12.311, 12.02], [12.663, 11.878, 6.84], [4.117, 5.25, 3.185], [1.444, 6.745, 14.747], [12.845, 8.494, 5.35], [0.12, 14.461, 5.859], [14.656, 10.016, 1.782], [1.777, 3.138, 12.75], [1.075, 10.707, 5.213], [5.444, 3.059, 12.513], [0.273, 2.937, 9.099], [3.716, 3.079, 9.154], [7.074, 7.566, 2.635], [0.102, 8.96, 8.47]], "Te": [[5.653, 8.786, 10.637], [13.44, 3.734, 5.541], [5.446, 13.664, 1.043], [4.083, 7.768, 8.616], [7.199, 11.646, 2.998], [13.116, 8.675, 12.943], [14.626, 10.859, 12.072], [4.837, 6.594, 12.181], [2.331, 9.928, 12.423], [8.939, 9.972, 5.986], [2.355, 10.023, 8.914], [11.357, 8.994, 9.287], [10.239, 5.991, 10.995], [6.352, 14.28, 11.776], [10.141, 0.14, 0.992], [2.274, 14.541, 9.043], [6.278, 14.576, 5.921], [10.382, 0.317, 5.396], [10.735, 3.205, 8.809], [5.803, 11.775, 5.394], [11.255, 11.756, 3.252], [9.7, 3.478, 12.204], [10.609, 10.525, 0.891], [10.109, 14.798, 12.276], [4.536, 2.547, 1.088], [3.407, 9.504, 2.375], [7.494, 3.632, 5.751], [3.735, 0.424, 14.523], [4.08, 8.889, 5.08], [10.723, 3.881, 3.23], [10.384, 4.104, 0.507], [6.279, 6.022, 6.52], [8.023, 0.17, 3.923], [3.653, 1.91, 5.3], [9.716, 7.6, 13.122], [7.067, 6.527, 13.876], [7.316, 2.69, 0.817], [1.373, 2.78, 3.924]]}}, "structure_relaxed_by_dft": {"cubic_cell_side_angstrom": 14.975, "positions_angstrom": {"Ge": [[14.171, 10.051, 6.523], [5.838, 3.406, 10.313], [13.728, 12.038, 2.276], [5.529, 6.955, 4.261], [12.87, 3.621, 14.778], [11.111, 1.106, 3.241], [10.912, 8.45, 6.772], [2.13, 5.195, 4.45], [9.206, 10.525, 9.468], [12.949, 9.037, 0.438], [8.174, 3.524, 8.287], [1.945, 3.907, 10.555], [7.439, 4.078, 13.569], [0.341, 12.656, 4.108], [11.849, 4.939, 7.151], [0.037, 4.63, 7.459], [12.627, 0.054, 0.651], [6.006, 9.711, 1.982], [4.94, 11.883, 14.413], [14.844, 6.066, 1.541], [2.506, 14.447, 5.253], [0.724, 5.232, 13.087], [8.648, 13.177, 11.115], [13.381, 12.959, 8.728], [12.725, 14.538, 11.253]], "Se": [[7.188, 1.653, 9.412], [2.419, 13.325, 3.157], [9.069, 12.795, 8.763], [8.653, 10.863, 11.768], [10.038, 6.269, 6.378], [6.586, 10.144, 14.674], [0.685, 12.811, 9.638], [2.118, 5.688, 6.807], [2.78, 10.97, 14.848], [3.462, 13.199, 7.111], [12.592, 0.161, 8.722], [13.419, 0.661, 2.812], [1.58, 6.227, 11.071], [13.421, 6.076, 8.551], [7.69, 9.245, 8.131], [12.282, 12.112, 10.663], [7.121, 5.271, 9.607], [12.626, 6.91, 1.439], [14.546, 3.719, 1.488], [13.244, 1.478, 13.82], [13.852, 13.079, 0.143], [13.332, 5.025, 12.902], [0.661, 6.865, 3.625], [4.774, 12.566, 12.12], [12.674, 11.892, 6.716], [4.209, 5.236, 3.269], [1.48, 6.633, 14.857], [12.87, 8.401, 5.429], [0.157, 14.405, 5.744], [14.792, 9.998, 1.568], [1.745, 3.074, 12.78], [1.031, 10.609, 5.162], [5.388, 3.339, 12.61], [0.312, 2.927, 9.132], [3.755, 3.168, 9.213], [7.129, 7.693, 2.638], [14.968, 9.179, 8.624]], "Te": [[5.643, 9.028, 10.553], [13.521, 3.695, 5.534], [5.426, 13.841, 1.063], [4.042, 7.847, 8.632], [7.196, 11.828, 3.047], [13.312, 8.58, 12.866], [14.708, 10.849, 12.101], [4.992, 6.949, 12.261], [2.37, 10.024, 12.419], [8.953, 10.008, 6.011], [2.323, 10.091, 8.923], [11.37, 8.998, 9.298], [10.342, 5.881, 10.951], [6.517, 14.407, 12.014], [10.069, 14.965, 1.097], [2.226, 14.639, 8.827], [6.213, 14.625, 6.217], [10.396, 0.083, 5.519], [10.696, 3.192, 8.745], [5.772, 11.873, 5.43], [11.34, 11.487, 3.123], [9.73, 3.535, 12.357], [10.756, 10.434, 0.666], [10.259, 14.767, 12.357], [4.397, 2.629, 1.017], [3.457, 9.542, 2.422], [7.307, 3.648, 5.829], [3.774, 0.495, 14.411], [4.161, 8.948, 5.098], [10.656, 3.678, 3.395], [10.401, 4.037, 0.662], [6.292, 6.138, 6.559], [7.941, 0.359, 4.224], [3.845, 1.683, 5.193], [9.91, 7.605, 13.044], [7.286, 6.787, 13.886], [7.159, 2.868, 0.915], [1.408, 2.747, 4.1]]}}, "run_times": ["melt and quench on a learned NEP in LAMMPS, and an anneal on PET-MAD-S 1.6, 6 runs (100 atoms): 906 to 1,123 s each on 4 vCPUs (AMD EPYC).", "r²SCAN+rVV10 relaxation in VASP, 6 runs (100 atoms): 674 to 3,241 s each on 16 vCPUs (AMD EPYC, Intel Xeon).", "r²SCAN response to a field in VASP, 2 runs (100 atoms): 2,198 to 3,777 s each on 16 vCPUs (AMD EPYC, Intel Xeon).", "r²SCAN+rVV10 force constants in VASP, 2 runs (100 atoms): 802 to 877 s each on 16 vCPUs (AMD EPYC, Intel Xeon).", "r²SCAN+rVV10 elastic constants in VASP, 6 runs (100 atoms): 788 to 1,687 s each on 16 vCPUs (AMD EPYC, Intel Xeon).", "HSE06 levels in VASP, 4 runs (100 atoms): 249 to 270 s each on 16 vCPUs (AMD EPYC, Intel Xeon).", "r²SCAN optical spectrum in VASP, 4 runs (100 atoms): 708 to 762 s each on 16 vCPUs (AMD EPYC, Intel Xeon).", "r²SCAN response to a field in VASP, with no result, 2 runs: 8,082 to 12,238 s each on 16 vCPUs (AMD EPYC)."]}